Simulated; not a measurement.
{"molecule": "S(OH)(OiPr)", "what": "The cross section and rate for the ionisation of hydroxo(isopropoxo)sulfur by electrons, with its polarisability, in the gas", "formula": "C3H8O2S", "ligands": {"OH": "hydroxo", "OiPr": "isopropoxo"}, "about": "Each species is calculated as one molecule in vacuum, in its lowest form found. Molecules are chosen to fill series, and some have never been made.", "series": ["The ions of M(OH)(OiPr), in the gas", "The ions of S(OiPr)X, in the gas", "The ions of S(OH)X, in the gas", "The ions of S(OH)₂₋ₙ(OiPr)ₙ, in the gas"], "method": {"structure": "The lowest form found of the neutral, a singlet, from starts that the learned potential OrbMol-v2 proposed. It was relaxed in ωB97X-D3(BJ), in PySCF.", "cross_section": "The binary-encounter-Bethe (BEB) model of Kim and Rudd (Phys. Rev. A 50, 3954), a formula with no fitted constant, on the binding and kinetic energies of Hartree–Fock orbitals from PySCF 2.15.1. Those are in def2-TZVP. The level with the largest share (95%) of the orbital that ωB97X-D3(BJ)'s ion lacks is moved to ωB97M-V's vertical ionisation energy, as is any that lies above that, and the others keep Hartree–Fock's energies, which are often too deep. The rates depend strongly on those levels, so they're rougher than the peak. It's the total over all the ions that a collision gives, but leaves out excitation followed by autoionisation. Orbitals of like energies are listed together. Atoms beyond Ne have that basis uncontracted, and SBKJC core potentials, after Huo and Kim (Chem. Phys. Lett. 319, 576). Ionisation from those cores is left out.", "on_G₀W₀'s_levels": "The same sum, on ωB97X-D3(BJ)'s orbitals in that basis, with their binding energies from PySCF's G₀W₀ (density-fitted, by analytic continuation), and with no level moved. Each estimates a band of the photoelectron spectrum, without spin–orbit coupling, though beyond about 20 eV a real band often breaks up into satellites. Levels that DFT puts deeper than 40 eV only keep DFT's energies, and are marked so. A level's make-up is Löwdin's, in the free atoms' orbitals.", "dipole_and_polarisability": "ωB97M-V without its VV10 term, in PySCF, with all electrons in x2c-TZVPPall and diffuse functions. The polarisability is the electronic part alone, from the dipole in small static fields."}, "checks_against_measurements": ["On 13 measured peak cross sections of main-group molecules (etchants, CO2 and halides of Si, Ga, Ge and Sn), BEB on Hartree–Fock's levels is off by a mean of 1.54 Å² (20.6%), and it misses the limits that were set beforehand (20% in values, 50% in their differences, and 85% of those with the right sign). Its mean signed error is -9.8%, and its largest is 3.71 Å². Its differences between related molecules are 38% off, and 10 of the 11 that are clearly not zero have the right sign. On those 13, BEB on G₀W₀'s levels is off by 22.7%, and misses the limits too. On 7 more (alcohols, oxides of nitrogen and C2H2), which are too few to judge, the two are off by 12.5% and 20.6%, or 16.1% and 19.5% with a rough value for SiMe4.", "The rates, and the cross sections away from the peak, aren't checked.", "On 240 measured photoelectron bands up to 20 eV, of 50 small closed-shell molecules with no metal (matched in order), G₀W₀ is off by a mean of 0.24 eV (1.6%) and at most 1.0 eV, which passes the limit of 3% that was set beforehand. On 58 measured first bands of closed shells, many with heavy atoms, G₀W₀ is off by a mean of 0.15 eV (1.3%) and at most 0.5 eV, which passes the limit of 3% that was set beforehand. Radicals' aren't checked.", "On 16 measured polarisabilities (of hydrides, halides, three metallocenes and OsO4), ωB97M-V is off by a mean of 0.31 Å³ (3.6%), which passes the limit of 6% that was set beforehand, as do its trends. It had no case like this one, so this counts as unchecked."], "vertical_ionisation_energy_eV": {"ωB97M-V": 8.76, "PBE0-D3(BJ)": 8.62, "r²SCAN-D4": 8.47, "B2GP-PLYP-D3(BJ)": 8.67, "CCSD(T)": 8.81}, "Hartree–Fock_orbitals_[binding_eV,kinetic_eV,electrons]": [[9.4, 30.9, 2, "moved to the ionisation energy"], [12.3, 50.5, 2], [12.8, 42.5, 2], [13.7, 39.9, 2], [14.0, 41.7, 2], [14.7, 37.0, 2], [14.8, 31.1, 2], [15.2, 35.2, 2], [16.0, 43.0, 2], [17.0, 39.7, 2], [17.5, 44.7, 2], [18.0, 37.9, 2], [19.4, 44.3, 2], [21.9, 39.4, 2], [24.7, 35.9, 2], [25.7, 35.1, 2], [28.9, 37.8, 2], [37.1, 71.5, 2], [38.6, 61.4, 2], [306.0, 435.9, 6], [560.4, 794.5, 4]], "BEB_cross_section_Å²": {"10 eV": 0.232, "12 eV": 0.606, "15 eV": 1.52, "20 eV": 4.23, "30 eV": 8.73, "50 eV": 12.8, "70 eV": 13.9, "100 eV": 13.8, "200 eV": 11.3, "500 eV": 6.74, "1000 eV": 4.12}, "its_peak": {"eV": 81, "Å²": 14.0}, "BEB_rate_coefficient_for_Maxwellian_electrons_m³_per_s": {"kT = 2 eV": {"value": 3.4e-16, "with_the_methods'_highest_and_lowest_ionisation_energies": [3.3e-16, 4e-16]}, "kT = 3 eV": {"value": 2.5e-15, "with_the_methods'_highest_and_lowest_ionisation_energies": [2.5e-15, 2.7e-15]}, "kT = 5 eV": {"value": 1.6e-14, "with_the_methods'_highest_and_lowest_ionisation_energies": [1.6e-14, 1.7e-14]}, "kT = 10 eV": {"value": 8.7e-14, "with_the_methods'_highest_and_lowest_ionisation_energies": [8.7e-14, 9e-14]}}, "on_G₀W₀'s_levels": {"G₀W₀_levels_[binding_eV,kinetic_eV,electrons,make-up]": [[8.9, 33.2, 2, "79% S 3p"], [11.1, 56.6, 2, "62% O 2p, 21% C 2p"], [11.7, 51.2, 2, "53% O 2p"], [12.7, 44.5, 2, "38% O 2p, 33% C 2p"], [13.1, 35.0, 2, "55% C 2p, 30% H 1s"], [13.7, 38.5, 2, "41% C 2p, 26% O 2p"], [14.1, 29.6, 2, "56% C 2p, 36% H 1s"], [14.3, 37.5, 2, "45% C 2p, 21% O 2p"], [14.5, 44.1, 2, "51% O 2p"], [15.6, 41.9, 2, "36% O 2p, 34% C 2p"], [15.8, 37.6, 2, "39% C 2p, 33% O 2p"], [16.4, 35.6, 2, "31% C 2p, 28% O 2p"], [17.9, 42.6, 2, "43% O 2p, 25% C 2p"], [19.8, 41.0, 2, "24% H 1s, 24% O 2p"], [22.1, 37.9, 2, "33% S 3s, 26% O 2p"], [22.8, 36.2, 2, "42% C 2s, 28% H 1s"], [25.3, 38.6, 2, "52% C 2s"], [31.7, 71.8, 2, "70% O 2s"], [32.9, 59.9, 2, "60% O 2s"], [280.0, 435.5, 6, "99% C 1s", "DFT's"], [523.9, 793.8, 4, "100% O 1s", "DFT's"]], "BEB_cross_section_Å²": {"10 eV": 0.192, "12 eV": 0.626, "15 eV": 1.96, "20 eV": 5.26, "30 eV": 10.3, "50 eV": 14.7, "70 eV": 15.8, "100 eV": 15.5, "200 eV": 12.5, "500 eV": 7.44, "1000 eV": 4.53}, "its_peak": {"eV": 78, "Å²": 15.8}, "BEB_rate_coefficient_for_Maxwellian_electrons_m³_per_s": {"kT = 2 eV": 3.8e-16, "kT = 3 eV": 2.9e-15, "kT = 5 eV": 1.9e-14, "kT = 10 eV": 1e-13}, "agreement": "Its first level, at 8.88 eV, is 1% above ωB97M-V's vertical ionisation energy. Its peak is 13% above that on Hartree–Fock's levels, and its rate at kT = 3 eV is 18% above theirs."}, "in_ωB97M-V": {"dipole_moment_D": 1.14, "mean_polarisability_Å³": 10.4}, "atoms_in_ωB97X-D3(BJ)_Å": "S 0.000 0.000 0.000; O -0.252 1.599 -0.289; H -0.693 1.982 0.483; C -0.953 -2.157 -2.240; C -1.675 -0.897 -1.791; C -3.183 -0.975 -1.952; O -1.430 -0.665 -0.374; H -1.114 -2.327 -3.317; H 0.130 -2.066 -2.066; H -1.330 -3.032 -1.687; H -1.286 -0.022 -2.339; H -3.659 -0.046 -1.604; H -3.445 -1.129 -3.010; H -3.588 -1.815 -1.366", "run_times": ["ωB97X-D3(BJ) relaxations of a neutral species, with its vibrations, and its single points in four functionals and with spin–orbit coupling, and its ions at that structure, its Hartree–Fock orbitals and its dipole in small fields, in PySCF (14 atoms): 321 s on 8 vCPUs (AMD EPYC).", "ωB97X-D3(BJ) single points of a neutral and its cation, with the neutral's Hartree–Fock orbitals and G0W0 levels, in PySCF (14 atoms): 83 s on 4 vCPUs (AMD EPYC)."]}